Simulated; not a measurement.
{"formula": "SrFeAl11", "space_group": "C2/m", "property": "plasma frequency and Fermi velocity", "method": {"name": "r²SCAN", "program": "The DFT code and BoltzTraP2 26.3.1", "known_error": "In our tests on 28 metals, its plasma frequencies missed the measured ones by 13% in the median and were mostly too high, most of all in the magnets Fe and FeSn, at 1.7 and 2.6 times the measured."}, "notes": ["BoltzTraP2 interpolated the bands from 7324 irreducible k-points. The sums over the Fermi surface are at 300 K, without spin–orbit coupling. The plasma frequency is Drude's, unscreened. All electrons are taken to have one mean free path λ, which isn't calculated. Correlations that make electrons heavier are left out.", "These are the figures of the magnetic order that is given, and can change much with that order.", "The remaining notes are on the crystal's structure and ground state.", "r²SCAN puts the magnetic metals Cr, Fe and Co too low in energy beside many of their compounds, so one that has been made can seem unstable, most of all where that element is among its competing phases.", "r²SCAN can give a metal moments that are too large, or that the real one lacks, and can choose the wrong order."], "structure": {"cell": {"a": 5.189, "b": 12.771, "c": 7.167, "beta": 110.03}, "sites": [["Sr", "2a", 0, 0, 0], ["Fe", "2d", 0, 0.5, 0.5], ["Al", "2c", 0, 0, 0.5], ["Al", "4e", 0.25, 0.25, 0], ["Al", "8j", 0.1082, 0.3894, 0.2367], ["Al", "8j", 0.1887, 0.1738, 0.3613]], "relaxed_in": "r²SCAN", "starting_structure": "a calculated one from the Alexandria database"}, "values": {"plasma_frequency_eV": 4.04, "rms_fermi_velocity_1e5_m_per_s": 5.3, "resistivity_times_mean_free_path_1e-16_ohm_m2": 18.0, "lowest_plasma_frequency_eV": 2.81, "highest_plasma_frequency_eV": 4.59, "resistivity_times_mean_free_path_along_best_axis_1e-16_ohm_m2": 14.4, "resistivity_times_mean_free_path_along_worst_axis_1e-16_ohm_m2": 31.8}, "ground_state": {"method": "r²SCAN", "program": "dft", "energy_above_hull_meV_per_atom": 59, "magnetic_order": "antiferromagnetic"}, "notes_on_the_results": {"notes": ["The plasma frequency is 4.59 eV at 19° from the normal to the bc plane, 4.47 at 19° from c and 2.81 along b, with a root mean square of 4.04. On their own k-mesh, these sums have 0.38 states per eV and atom at the Fermi level.", "The resistivity times λ is 14.4 × 10⁻¹⁶ Ω m² at 17° from [101], 15.2 at 2° from [10−1] and 31.8 along b, with a harmonic mean of 18.0."]}, "run_times": {"this_property": ["r²SCAN single point with band energies, 28 runs (26 atoms, 216 k-points, spin-polarised): from 38 s (bands at 54 k-points) to 1.9 min (bands at 320 k-points) on 16 vCPUs (AMD EPYC), summing to 38 min.", "BoltzTraP2, band interpolation and Boltzmann transport, 5 runs (26 atoms, 22 bands): from 3 s (54 irreducible k-points) to 34 s (2,631 irreducible k-points) on 4 vCPUs, summing to 57 s.", "BoltzTraP2, band interpolation and Boltzmann transport (26 atoms, 22 bands, 7,324 irreducible k-points): 3.8 min on 32 vCPUs (AMD EPYC).", "Together these used 12 vCPU-hours."]}}